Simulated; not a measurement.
{"formula": "Ti4Ni2O", "space_group": "Fd-3m", "property": "orbital make-up of the electronic states", "method": {"name": "r²SCAN, with Löwdin's projections of the states", "program": "our DFT code", "known_error": "In our tests on 61 crystals, our DFT code and VASP agreed within 0.05 eV on a centre and 1 point on a share nine times in ten, but another choice of orbitals often changes a share by 10 to 60% of itself, and typically moves a centre by 0.1 eV, or by 0.3 for an early metal's d and 0.7 for a metal's p."}, "notes": ["Our DFT code projects the states on free atoms' orbitals, made orthogonal by Löwdin's method, and our own script averages over energy, so counts and shares are approximate.", "A shell's centre is the mean energy of the middle 80% of its filled states, over all its element's atoms, and its marks are the means around their 10% and 90% points. Its count includes its share of the bonds, so a formally empty shell has one too.", "What a shell has below the lowest energy that is counted, as in the 2s bands of N, O and F, is left out, so its count can be short.", "Energies are from the Fermi level, and states are counted down to −12 eV. A shell may have gaps between its marks, so its centre is a mean and needn't be a level. Weight in a distant band can pull a mark far out, and the centre too.", "Densities of states are of both spins, and are converged to about 5%, except beside narrow peaks and in dips. Those at the Fermi level are averaged over about 0.1 eV, so beside a steep edge they take in its tail.", "The rest of the states lies in shells that aren't named, such as most elements' outer s, or in no orbital, as between the atoms. Most metals' empty p shells aren't projected on, so their neighbours' counts and shares take in part of that weight.", "The remaining notes are on the crystal's structure and ground state.", "r²SCAN can give a metal moments that are too large, or that the real one lacks, and can choose the wrong order."], "structure": {"origin_choice": 2, "cell": {"a": 11.284}, "sites": [["Ti", "16c", 0, 0, 0], ["Ti", "48f", 0.4416, 0.125, 0.125], ["Ni", "32e", 0.207, 0.207, 0.207], ["O", "16d", 0.5, 0.5, 0.5]], "relaxed_in": "r²SCAN", "starting_structure": "a measured one from the Crystallography Open Database"}, "values": {"filled_shells": {"Ti 3d": {"electrons_per_atom": 2.9, "centre_eV": -1.84, "lower_mark_eV": -5.1, "upper_mark_eV": -0.3}, "Ni 3d": {"electrons_per_atom": 8.8, "centre_eV": -2.4, "lower_mark_eV": -3.5, "upper_mark_eV": -1.2}, "O 2p": {"electrons_per_atom": 4.9, "centre_eV": -7.52, "lower_mark_eV": -8.1, "upper_mark_eV": -6.4}}, "states_at_the_fermi_level_per_eV_per_atom": 0.64, "mean_states_per_eV_per_atom_in_ranges_from_the_fermi_level": {"−1.5 to 0 eV": 0.84, "−0.3 to 0 eV": 0.83, "0 to 0.3 eV": 0.59, "0 to 1.5 eV": 0.73}, "shares_at_the_fermi_level_percent": {"Ti 3d": 72, "Ni 3d": 22, "O 2p": 1, "the rest": 6}, "states_at_the_fermi_level_per_eV_per_atom_of_its_element": {"Ti 3d": 0.8, "Ni 3d": 0.49, "O 2p": 0.037}}, "ground_state": {"method": "r²SCAN", "program": "our DFT code", "energy_above_hull_meV_per_atom": 0, "magnetic_order": "ferromagnetic"}, "notes_on_the_results": {"notes": ["Within 1.5 eV of the Fermi level the density of states, per eV and atom and averaged over about 0.1 eV, is highest (1.30) at −0.30 eV. Within 1.5 eV of the Fermi level it is lowest (0.52) at +0.15 eV."]}, "run_times": {"this_property": ["Our DFT code, r²SCAN single point with density of states (28 atoms, 6×6×6 k-mesh, 10×10×10 k-mesh for the density of states, spin-polarised): 44 s on 16 vCPUs (AMD EPYC)."]}}